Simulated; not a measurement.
{"formula": "Cu4Au3Zn", "space_group": "Immm", "property": "plasma frequency and Fermi velocity", "method": {"name": "r²SCAN", "program": "The DFT code and BoltzTraP2 26.3.1", "known_error": "In our tests on 28 metals, its plasma frequencies missed the measured ones by 13% in the median and were mostly too high, most of all in the magnets Fe and FeSn, at 1.7 and 2.6 times the measured."}, "notes": ["BoltzTraP2 interpolated the bands from 1972 irreducible k-points. The sums over the Fermi surface are at 300 K, without spin–orbit coupling. The plasma frequency is Drude's, unscreened. All electrons are taken to have one mean free path λ, which isn't calculated. Correlations that make electrons heavier are left out."], "values": {"plasma_frequency_eV": 7.42, "rms_fermi_velocity_1e5_m_per_s": 10.7, "resistivity_times_mean_free_path_1e-16_ohm_m2": 9.93, "lowest_plasma_frequency_eV": 7.23, "highest_plasma_frequency_eV": 7.53, "resistivity_times_mean_free_path_along_best_axis_1e-16_ohm_m2": 9.91, "resistivity_times_mean_free_path_along_worst_axis_1e-16_ohm_m2": 9.95}, "structure": {"cell": {"a": 3.63, "b": 3.928, "c": 15.777}, "sites": [["Cu", "4i", 0, 0, 0.2469], ["Cu", "4j", 0.5, 0, 0.1346], ["Au", "2a", 0, 0, 0], ["Au", "4j", 0.5, 0, 0.3681], ["Zn", "2c", 0.5, 0.5, 0]], "relaxed_in": "r²SCAN", "starting_structure": "a calculated one from the Alexandria database"}, "ground_state": {"method": "r²SCAN", "program": "dft", "energy_above_hull_meV_per_atom": 3, "magnetic_order": "none"}, "notes_on_the_results": {"notes": ["The plasma frequency is 7.53 eV along a, 7.48 along c and 7.23 along b, with a root mean square of 7.42. On their own k-mesh, these sums have 0.26 states per eV and atom at the Fermi level.", "The resistivity times λ is 9.91 × 10⁻¹⁶ Ω m² along a, 9.94 along b and 9.95 along c, with a harmonic mean of 9.93."]}, "run_times": {"this_property": ["r²SCAN single point with band energies (8 atoms, 384 k-points, bands at 128 k-points): 20 s on 4 vCPUs (AMD EPYC).", "r²SCAN single point with band energies, 7 runs (8 atoms, 384 k-points): from 9 s (bands at 278 k-points) to 20 s (bands at 986 k-points) on 16 vCPUs, summing to 1.8 min.", "BoltzTraP2, band interpolation and Boltzmann transport, 4 runs (8 atoms, 6 bands): from 13 s (278 irreducible k-points) to 32 s (1,972 irreducible k-points) on 4 vCPUs (Intel Xeon), summing to 84 s.", "Together these used 36 vCPU-minutes."]}}